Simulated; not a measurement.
{"formula": "Sr2GeSi", "space_group": "Amm2", "property": "relaxed structure and formation energy", "method": {"name": "r²SCAN", "program": "dft", "known_error": "On alloys and other crystals with few anions or none in our tests, it missed measured formation enthalpies by 0.05 eV per atom and volumes by 1.5% on average. Its competing phases and elements may have used any of our builds. Put on one zero, their energies agreed within 0.13 meV per atom in nine of ten, but about one magnetic run in fifty ended in another state."}, "notes": ["A learned potential took the relaxation's first steps, and DFT finished it. No distortion of lower symmetry was looked for, except any that an order of spins or orbitals brings, so the crystal may be unstable against one.", "The hull is built from a list of measured and predicted phases of these elements, in the same method. Most of those were relaxed by a learned potential and then loosely by DFT, which in a few left the potential's cell as it was.", "The states at the Fermi level are averaged over about 0.1 eV.", "A label such as Sr1 counts that element's sites, in the structure's order.", "The formation energy is relative to fcc Sr (ferromagnetic in r²SCAN, unlike the real metal; the moments lower that metal by about 8 meV per Sr atom), diamond Ge and diamond Si."], "structure": {"cell": {"a": 4.119, "b": 4.829, "c": 11.35}, "sites": [["Sr", "2a", 0, 0, 0], ["Sr", "2b", 0.5, 0, 0.275], ["Ge", "2a", 0, 0, 0.7045], ["Si", "2b", 0.5, 0, 0.5704]], "relaxed_in": "r²SCAN", "before_relaxation": {"source": "a calculated one from the Open Quantum Materials Database", "space_group": "Amm2", "cell": {"a": 4.12, "b": 4.83, "c": 11.402}, "sites": [["Sr", "2a", 0, 0, 0], ["Sr", "2b", 0.5, 0, 0.2751], ["Ge", "2a", 0, 0, 0.7052], ["Si", "2b", 0.5, 0, 0.5695]]}}, "values": {"formation_energy_eV_per_atom": -0.628, "energy_above_hull_meV_per_atom": 6, "cohesive_energy_eV_per_atom": 3.66, "band_gap_eV": 0.0, "states_at_fermi_level_per_eV_per_atom": 0.27, "unenhanced_sommerfeld_coefficient_mJ_per_K2_per_mol_of_atoms": 0.63, "density_g_per_cm3": 4.06, "volume_Å3_per_atom": 28.22, "magnetic_order": "none", "dimensions_of_bonding": 3, "is_polar": true, "nearest_neighbours_Å": {"Ge–Si": 2.56, "Sr–Ge": 3.27, "Sr–Si": 3.27}, "neighbours": {"Sr1": "4 Si at 3.27 Å, 3 Ge at 3.35 Å and 8 Sr (2 at 3.74, 4 at 4.07 and 2 at 4.12 Å)", "Sr2": "4 Ge at 3.27 Å, 3 Si at 3.35 Å and 8 Sr (2 at 3.74, 4 at 4.07 and 2 at 4.12 Å)", "Ge": "2 Si at 2.56 Å (107° apart) and 7 Sr (4 at 3.27 and 3 at 3.35 Å)", "Si": "2 Ge at 2.56 Å (107° apart) and 7 Sr (4 at 3.27 and 3 at 3.35 Å)"}, "lowest_mixture_of_other_formulas": [{"formula": "SrGe", "space_group": "Cmcm", "share_of_atoms": 0.5, "formation_energy_eV_per_atom": -0.721, "structure_is_from": "the Materials Project"}, {"formula": "SrSi", "space_group": "Cmcm", "share_of_atoms": 0.5, "formation_energy_eV_per_atom": -0.547, "structure_is_from": "the Materials Project"}], "energy_above_that_mixture_meV_per_atom": 6}, "notes_on_the_results": {"notes": ["Another structure of this formula, one from Alexandria in space group P2_1/m, is level with the crystal, and has nearly the same volume.", "No moments survive from a start with parallel spins.", "Its electrons could fill whole bands, but these overlap the next by at least 0.74 eV."]}, "run_times": {"relaxation_and_ground_state": ["The learned potential PET-MAD, first guess at the structure, which DFT may not use (4 atoms): 12 s on 4 vCPUs (AMD EPYC).", "r²SCAN single point, 3 runs (4 atoms): from 7 s (336 k-points, light settings) to 14 s (336 k-points, spin-polarised, light settings) on 4 vCPUs (AMD EPYC), summing to 30 s.", "r²SCAN relaxation (4 atoms, 336 k-points, 6 steps): 16 s on 4 vCPUs (AMD EPYC).", "r²SCAN relaxation (4 atoms, 1,920 k-points, 7 steps): 22 s on 16 vCPUs (AMD EPYC).", "r²SCAN single point with band energies, 3 runs (4 atoms, 384 k-points): from 10 s (bands at 31 k-points) to 27 s (bands at 304 k-points) on 4 vCPUs (AMD EPYC), summing to 47 s.", "r²SCAN single point with band energies (4 atoms, 384 k-points, bands at 1,075 k-points): 17 s on 16 vCPUs (AMD EPYC).", "Together these used 17 vCPU-minutes."]}}